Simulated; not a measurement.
{"formula": "LaYPd2", "space_group": "Amm2", "property": "electric field gradients and quadrupole couplings", "method": {"name": "r²SCAN", "program": "our DFT code", "known_error": "In our tests on 74 crystals, 83 quadrupole couplings of various elements lay typically 10% from the measured ones, and within 25% four times in five, though small ones can be far off."}, "notes": ["The gradients are for atoms at rest. Vzz is the tensor's principal value of largest size. A coupling is the size of eQVzz/h, for the isotope's tabulated quadrupole moment Q (Stone, IAEA, INDC(NDS)-0833, 2021). A site's number counts its element's sites in the structure's order."], "caution": "Some of these results are doubtful; see the notes after them.", "values": {"sites": {"La": {"Vzz_1e21_V_per_m2": -4.7, "asymmetry": 0.58, "Vzz_axis": "along a", "isotope": "139La", "quadrupole_coupling_size_MHz": 23.4, "highest_NQR_line_MHz": 4.84}, "Y": {"Vzz_1e21_V_per_m2": 1.47, "asymmetry": 0.22}, "Pd1": {"Vzz_1e21_V_per_m2": -9.62, "asymmetry": 0.65, "isotope": "105Pd", "quadrupole_coupling_size_MHz": 154, "highest_NQR_line_MHz": 43.0}, "Pd2": {"Vzz_1e21_V_per_m2": 7.13, "asymmetry": 0.25, "isotope": "105Pd", "quadrupole_coupling_size_MHz": 114, "highest_NQR_line_MHz": 33.7}}}, "structure": {"cell": {"a": 4.64, "b": 3.836, "c": 10.759}, "sites": [["La", "2a", 0, 0, 0], ["Y", "2b", 0.5, 0, 0.2719], ["Pd", "2a", 0, 0, 0.726], ["Pd", "2b", 0.5, 0, 0.5544]], "relaxed_in": "r²SCAN", "starting_structure": "a calculated one from the Open Quantum Materials Database"}, "ground_state": {"method": "r²SCAN", "program": "our DFT code", "energy_above_hull_meV_per_atom": 11, "magnetic_order": "none"}, "notes_on_the_results": {"notes": ["The gradient at Pd1 and Pd2 is what is left of large parts that cancel. In our repeats of gradients over 0.3 × 10²¹ V/m² that passed our other checks, our DFT code's and VASP's sizes differed by over a quarter at 3 of 36 sites of Pd and 12 of 55 of Pt.", "At Y, Pd1 and Pd2, a coarser mesh of k-points may change the gradient by up to a quarter, or by 0.04 × 10²¹ V/m² where it is small.", "The remaining notes are on the crystal's structure and ground state.", "Another structure of this formula, one built by analogy with a form of LaThPd₂, in space group P2_1/m, lies 5 meV per atom below the crystal."]}, "run_times": {"this_property": ["Our DFT code, r²SCAN single point with electric field gradients, 2 runs (4 atoms): 15 s (4,320 k-points) and 48 s (10,584 k-points) on 16 vCPUs (AMD EPYC)."]}}